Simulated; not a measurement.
{"formula": "AgNiFeF6", "space_group": "P-31c", "property": "infrared spectrum", "method": {"name": "r²SCAN+U (U = 2.4 eV on Ni and 2.5 eV on Fe), from the harmonic vibrations at Γ and the Born charges, with those charges from Berry phases, and with the electronic permittivity in HSE06", "program": "dft", "known_error": "In our tests of r²SCAN on 200 measured infrared and Raman lines of 41 crystals, half of the frequencies were within 1.6% and nine in ten within 7%, soft ones worst, but no intensity was compared with a measurement; none of those tests was on a magnet."}, "notes": ["In our tests HSE06's electronic permittivity was 5% below the measured one in MnO, and 7 to 25% below PBEsol+U's in four oxides.", "By symmetry, the optical modes are 3A1g + 8Eg, seen in Raman spectra alone; 5A2u + 9Eu, seen in infrared spectra alone; and 4A1u + 5A2g, seen in neither.", "Only a few kinds of bond are examined in naming a mode's motion, so it may also stretch others.", "The lines are at their harmonic, transverse frequencies. Stability away from Γ wasn't calculated. Intensities are areas, averaged over directions and for a mole of the formula as it's written. A relative one has the largest as 100, and is null where symmetry forbids the line. Brackets give the direction of the field that is absorbed. Only the main shares of the kinetic energy are given.", "The remaining notes are on the crystal's structure and ground state.", "In our tests on five chlorides and bromides, the gap in r²SCAN with a U was up to 1.5 eV too narrow. We have tested no fluoride, whose gap may be several eV too narrow.", "r²SCAN+U can choose the wrong magnetic order, or give one to a crystal that really has none."], "caution": "The crystal's structure or ground state is in some doubt; see the notes after the results.", "values": {"infrared_active_lines": 14, "strongest_line_cm-1": 376, "its_intensity_km_per_mol": 1135, "total_intensity_km_per_mol": 2219, "highest_polar_longitudinal_frequency_cm-1": 546, "lines": [{"frequency_cm-1": 50, "symmetry": "Eg", "relative_intensity": null, "raman_active": true, "kinetic_energy": "F 51%, Ni 26%, Fe 23%"}, {"frequency_cm-1": 72, "symmetry": "A2g", "relative_intensity": null, "raman_active": false, "kinetic_energy": "F 57%, Ni 23%, Fe 20%"}, {"frequency_cm-1": 75, "symmetry": "Eu (⊥ c)", "relative_intensity": 0, "raman_active": false, "kinetic_energy": "Ag 97%"}, {"frequency_cm-1": 83, "symmetry": "A2u (∥ c)", "relative_intensity": 3, "raman_active": false, "kinetic_energy": "Ag 52%, F 42%"}, {"frequency_cm-1": 97, "symmetry": "Eu (⊥ c)", "relative_intensity": 4, "raman_active": false, "kinetic_energy": "Ag 67%, F 18%"}, {"frequency_cm-1": 104, "symmetry": "A1u", "relative_intensity": null, "raman_active": false, "kinetic_energy": "Ag 98%"}, {"frequency_cm-1": 124, "symmetry": "Eu (⊥ c)", "relative_intensity": 0, "raman_active": false, "kinetic_energy": "F 97%"}, {"frequency_cm-1": 134, "symmetry": "Eg", "relative_intensity": null, "raman_active": true, "kinetic_energy": "F 98%"}, {"frequency_cm-1": 144, "symmetry": "A2g", "relative_intensity": null, "raman_active": false, "kinetic_energy": "Ni 49%, Fe 32%, F 20%"}, {"frequency_cm-1": 150, "symmetry": "A2u (∥ c)", "relative_intensity": 0, "raman_active": false, "kinetic_energy": "Ni 48%, Fe 32%, F 20%"}, {"frequency_cm-1": 191, "symmetry": "A2u (∥ c)", "relative_intensity": 0, "raman_active": false, "kinetic_energy": "F 65%, Fe 17%, Ag 16%"}, {"frequency_cm-1": 192, "symmetry": "A2g", "relative_intensity": null, "raman_active": false, "kinetic_energy": "F 81%, Fe 16%"}, {"frequency_cm-1": 194, "symmetry": "A1u", "relative_intensity": null, "raman_active": false, "kinetic_energy": "F 99%"}, {"frequency_cm-1": 202, "symmetry": "A1g", "relative_intensity": null, "raman_active": true, "kinetic_energy": "F 100%"}, {"frequency_cm-1": 204, "symmetry": "Eu (⊥ c)", "relative_intensity": 11, "raman_active": false, "kinetic_energy": "F 85%"}, {"frequency_cm-1": 211, "symmetry": "Eg", "relative_intensity": null, "raman_active": true, "kinetic_energy": "F 86%"}, {"frequency_cm-1": 265, "symmetry": "Eg", "relative_intensity": null, "raman_active": true, "kinetic_energy": "Ni 35%, Fe 35%, F 30%"}, {"frequency_cm-1": 267, "symmetry": "Eu (⊥ c)", "relative_intensity": 0, "raman_active": false, "kinetic_energy": "Ni 37%, Fe 35%, F 27%"}, {"frequency_cm-1": 297, "symmetry": "Eg", "relative_intensity": null, "raman_active": true, "kinetic_energy": "F 95%", "motion": "stretches Ni–F"}, {"frequency_cm-1": 306, "symmetry": "Eu (⊥ c)", "relative_intensity": 2, "raman_active": false, "kinetic_energy": "F 95%", "motion": "stretches Ni–F"}, {"frequency_cm-1": 350, "symmetry": "Eg", "relative_intensity": null, "raman_active": true, "kinetic_energy": "F 100%", "motion": "stretches Fe–F"}, {"frequency_cm-1": 360, "symmetry": "Eu (⊥ c)", "relative_intensity": 0, "raman_active": false, "kinetic_energy": "F 100%", "motion": "stretches Fe–F"}, {"frequency_cm-1": 369, "symmetry": "A2u (∥ c)", "relative_intensity": 7, "raman_active": false, "kinetic_energy": "F 76%, Ni 24%", "motion": "stretches Ni–F"}, {"frequency_cm-1": 375, "symmetry": "Eg", "relative_intensity": null, "raman_active": true, "kinetic_energy": "F 70%, Ni 22%", "motion": "stretches Ni–F"}, {"frequency_cm-1": 376, "symmetry": "A2g", "relative_intensity": null, "raman_active": false, "kinetic_energy": "F 81%, Ni 18%", "motion": "stretches Ni–F"}, {"frequency_cm-1": 376, "symmetry": "Eu (⊥ c)", "relative_intensity": 100, "raman_active": false, "kinetic_energy": "F 69%, Ni 20%", "motion": "stretches Ni–F"}, {"frequency_cm-1": 428, "symmetry": "A1g", "relative_intensity": null, "raman_active": true, "kinetic_energy": "F 100%", "motion": "stretches Ni–F"}, {"frequency_cm-1": 428, "symmetry": "A1u", "relative_intensity": null, "raman_active": false, "kinetic_energy": "F 99%", "motion": "stretches Ni–F"}, {"frequency_cm-1": 443, "symmetry": "A2u (∥ c)", "relative_intensity": 37, "raman_active": false, "kinetic_energy": "F 63%, Fe 32%", "motion": "stretches Fe–F"}, {"frequency_cm-1": 461, "symmetry": "Eg", "relative_intensity": null, "raman_active": true, "kinetic_energy": "F 70%, Fe 27%", "motion": "stretches Fe–F"}, {"frequency_cm-1": 468, "symmetry": "Eu (⊥ c)", "relative_intensity": 31, "raman_active": false, "kinetic_energy": "F 73%, Fe 24%", "motion": "stretches Fe–F"}, {"frequency_cm-1": 495, "symmetry": "A1g", "relative_intensity": null, "raman_active": true, "kinetic_energy": "F 100%", "motion": "stretches Fe–F"}, {"frequency_cm-1": 496, "symmetry": "A1u", "relative_intensity": null, "raman_active": false, "kinetic_energy": "F 100%", "motion": "stretches Fe–F"}, {"frequency_cm-1": 520, "symmetry": "A2g", "relative_intensity": null, "raman_active": false, "kinetic_energy": "F 61%, Fe 31%", "motion": "stretches Fe–F"}]}, "structure": {"cell": {"a": 5.275, "c": 10.195}, "sites": [["Ag", "2b", 0, 0, 0], ["Ni", "2c", "1/3", "2/3", 0.25], ["Fe", "2d", "2/3", "1/3", 0.25], ["F", "12i", 0.0086, 0.3745, 0.6457]], "relaxed_in": "r²SCAN+U (U = 2.4 eV on Ni and 2.5 eV on Fe)", "starting_structure": "a calculated one from the Alexandria database"}, "ground_state": {"method": "r²SCAN+U", "program": "dft", "energy_above_hull_meV_per_atom": 34, "magnetic_order": "antiferromagnetic", "kind_of_order_is_decided_in_this_method": false}, "notes_on_the_results": {"notes": ["The Born charges, as means over directions and each element's atoms, are 1.37 for Ag, 2.07 for Ni, 3.36 for Fe and −1.13 for F. A line's dipole needn't follow from the mean Born charges, since their principal values run from 1.52 to 2.34 for Ni and from −1.61 to −0.59 for F.", "The remaining notes are on the crystal's structure and ground state.", "The magnetic order is undecided, since the lowest states are too close to rank with confidence."]}, "run_times": {"this_property": ["r²SCAN+U finite-difference Γ-point phonons with their ground state (18 atoms, 75 k-points, spin-polarised): 6.7 min on 16 vCPUs (Intel Xeon).", "r²SCAN+U single point with Berry-phase polarisation (18 atoms, 108 k-points, spin-polarised): 42 s on 4 vCPUs (Intel Xeon).", "r²SCAN+U single point with Berry-phase polarisation, 9 runs (18 atoms, 108 k-points, spin-polarised): 20 s to 1.8 min each on 16 vCPUs, summing to 7.1 min.", "HSE06 single point (18 atoms, 32 k-points, spin-polarised): 69 s on 16 vCPUs (Intel Xeon).", "HSE06 DFPT permittivity and Born charges with their ground state (18 atoms, 32 k-points, further k-points of its own for the field's response, spin-polarised): 3.6 min on 32 vCPUs (Intel Xeon).", "Together these used 5.9 vCPU-hours."]}}